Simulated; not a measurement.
{"property": "structure and energy of a dislocation's core", "host": "Hf", "host_structure": "hcp", "dislocation": "prismatic ⟨a⟩ edge dislocation", "burgers_vector": "1/3⟨11-20⟩, 3.16 Å long", "line": "[0001]", "glide_plane": "{1-100}", "series": "The prismatic ⟨a⟩ edge dislocation by host and by form, and the dislocations of Hf.", "cell": "A periodic cell of 324 atoms, 5.0 Å long along the line, has two straight dislocations of opposite sign. Each lies 24 Å from the nearest other, and the cell was strained to cancel its mean normal stresses across the line, which leaves shear stresses of up to 0.0 GPa. Like dislocations repeat every 43 Å on a glide plane, which makes a split or spread core narrower than a lone one.", "method": "Plane-wave PAW DFT, at 0 K, with no vibrations or spin–orbit coupling. Every run has a cutoff of 330 eV (the middle of its fade, and below the program's default for many elements) and Gaussian smearing of 0.25 eV. PBEsol relaxed the structures, at its own lattice. The values in r²SCAN and RPBE are single points on those, scaled to each one's own volume. Each supercell's energy follows the DFT code's search for lower electronic states, magnetic ones included. Forces are under 0.005 eV/Å on a 1×1×4 k-mesh that is shifted by a quarter step. The final energies are on eighteen shifted meshes, of 1×1×5 in PBEsol, r²SCAN and RPBE. Their mean stands for one with 3×3 points across the line, and four times as many along it as each has.", "search": "Classical potentials, fitted to other crystals of this sort or to this one, relaxed 60 starts from elasticity, some after heating. DFT relaxed 2 of their lowest results. Only neutral cells of this period were tried.", "definition": "Energies are for each Å of one dislocation, as the mean of the two. The excess is over the same atoms in the perfect crystal, and depends on this cell. The core's energy is that less the array's anisotropic elastic energy, for unsplit dislocations with a core radius of b. So it includes the splitting, whose width this cell sets. The excess volume is the cell's over the crystal's for the same atoms, at the crystal's length along the line. It includes the change that would cancel the final meshes' mean normal stresses across the line, by linear elasticity.", "known_errors": "Three cores were compared with electron micrographs, within a check that failed on semiconductors. r²SCAN makes Al's Lomer core compact, as seen. In PBEsol, Ti's prismatic edge is 7% too narrow, and the partials of Al's 60° dislocation are 24% too far apart (18–36% by other fits, with 30% allowed). Energies, bond lengths and all other cores, including every bcc one, are unchecked. In 8 split or spread cores, a cell with about a third fewer atoms raised the core's energy by 0.02 eV/Å (13%) on average, so a lone dislocation's is probably much lower, as the cell squeezes the splitting. Those tests of size had coarser k-meshes. The structure and its widths are from the relaxation's coarse mesh. In 58 tests of r²SCAN, PBEsol and RPBE on small cells, these settings gave forces within 0.5% of those at 600 eV with the default cores.", "excess_energy_eV_per_ang": {"PBEsol": 0.89, "r²SCAN": 0.975, "RPBE": 0.905}, "agreement": "They span 0.085 eV/Å, or 9% of their mean size.", "in_PBEsol": {"core_energy_eV_per_ang": 0.279, "elastic_energy_eV_per_ang": 0.611, "prefactor_K_eV_per_ang": 0.364, "excess_volume_ang3_per_ang": 2.4, "crystal": {"lattice_ang": {"a": 3.159, "c": 5.005}, "stiffness_GPa": {"C11": 182, "C12": 80, "C13": 72, "C33": 206, "C44": 49}}}, "structure_in_PBEsol": {"about": "z is along the line, and y normal to {1-100}. The atoms nearest to a core are given as element, x, y and z in Å from its middle, and Löwdin charge in e (less the cell's mean).", "cell_ang": [[42.69, 0.0, 0.0], [1.49, 32.9, 0.0], [0.0, 0.0, 5.0]], "one of the two cores": {"atoms_unlike_the_crystal's_by_common_neighbour_analysis_in_5.00_ang_of_line": {"other": 14}, "least_and_greatest_Voronoi_volume_percent_over_the_crystal's": [-4.8, 11.9], "x_ang_at_which_the_edge_component's_slip_reaches_10_25_50_75_and_90_percent": [-10.0, -5.4, 0.1, 5.3, 10.2], "atoms": ["Hf -0.99 -0.32 5.00 0.04", "Hf 1.91 -0.32 4.99 0.03", "Hf -3.87 -0.44 5.00 -0.04", "Hf 4.80 -0.38 0.00 -0.06", "Hf 0.52 1.42 2.50 0.17", "Hf -2.77 1.39 2.50 0.17", "Hf 0.46 -1.56 2.50 -0.13", "Hf -2.44 -1.57 2.50 -0.12", "Hf -6.83 -0.24 0.00 -0.02", "Hf 3.38 -1.51 2.50 -0.10", "Hf 3.83 1.45 2.51 0.16", "Hf -5.40 -1.33 2.50 -0.05", "Hf 7.78 -0.13 0.00 -0.02", "Hf 6.34 -1.20 2.50 -0.03", "Hf -6.24 1.59 2.50 0.08", "Hf -8.39 -1.12 2.50 -0.01", "Hf -9.89 -0.10 0.00 -0.02", "Hf 7.30 1.69 2.50 0.05", "Hf 9.36 -0.97 2.50 0.00", "Hf -1.15 2.53 0.00 -0.10", "Hf 2.19 2.54 0.00 -0.09", "Hf -4.55 2.44 0.00 -0.02", "Hf 10.88 0.02 5.00 -0.01", "Hf 5.62 2.48 0.00 -0.01", "Hf -9.56 1.72 2.50 0.03", "Hf -11.46 -0.97 2.50 0.00", "Hf 0.47 -3.18 0.00 0.01", "Hf 12.45 -0.83 2.50 0.00", "Hf 10.61 1.84 2.50 0.02", "Hf -7.93 2.56 0.00 -0.01", "Hf -12.99 0.02 0.00 -0.01", "Hf -2.49 -3.24 5.00 -0.01", "Hf 3.43 -3.19 5.00 -0.01", "Hf -5.48 -3.11 0.00 -0.01", "Hf 6.43 -3.00 5.00 -0.01", "Hf 8.97 2.65 0.00 -0.01", "Hf 13.99 0.13 5.00 -0.01", "Hf -8.50 -2.94 0.00 -0.01", "Hf 9.46 -2.80 0.00 -0.01", "Hf -12.81 1.85 2.50 0.02"]}}, "run_times": ["PBEsol relaxations of a clean dipole's atoms and cell, in the DFT code, 2 runs (324 atoms): 167 to 190 s each on one H200.", "PBEsol single point of a clean dipole, with a search for lower electronic states, in the DFT code, 18 runs (324 atoms): 126 to 140 s each on one H100.", "r²SCAN single point of a clean dipole, with a search for lower electronic states, in the DFT code, 18 runs (324 atoms): 214 to 229 s each on one H100.", "RPBE single point of a clean dipole, with a search for lower electronic states, in the DFT code, 18 runs (324 atoms): 118 to 139 s each on one H100."]}